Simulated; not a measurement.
{"formula": "RbBaTaS4", "space_group": "Pnma", "property": "orbital make-up of the electronic states", "method": {"name": "r²SCAN+rVV10, with Löwdin's projections of the states", "program": "our DFT code", "known_error": "In our tests on 61 crystals, our DFT code and VASP agreed within 0.05 eV on a centre and 1 point on a share nine times in ten, but another choice of orbitals often changes a share by 10 to 60% of itself, and typically moves a centre by 0.1 eV, or by 0.3 for an early metal's d and 0.7 for a metal's p."}, "notes": ["Our DFT code projects the states on free atoms' orbitals, made orthogonal by Löwdin's method, and our own script averages over energy, so counts and shares are approximate.", "A shell's centre is the mean energy of the middle 80% of its filled states, over all its element's atoms, and its marks are the means around their 10% and 90% points. Its count includes its share of the bonds, so a formally empty shell has one too.", "Energies are from the valence-band top, and states are counted down to −17 eV. A shell may have gaps between its marks, so its centre is a mean and needn't be a level. Weight in a distant band can pull a mark far out, and the centre too.", "The shares of the highest filled and the lowest empty state are means over any states that are degenerate with them. Those within 0.3 eV can differ, since a flatter band nearby can outweigh that state.", "The rest of the states lies in shells that aren't named, such as most elements' outer s, or in no orbital, as between the atoms. Most metals' empty p shells aren't projected on, so their neighbours' counts and shares take in part of that weight.", "The empty d shell of Ba is projected on for the shares, and not for the counts.", "The d shell of Ba is wide enough to take in part of the neighbours' states, so its weight in the filled states can be too high.", "These states are calculated without spin–orbit coupling, which would split Ba 5p, Rb 4p and Ta 5d.", "The remaining notes are on the crystal's structure and ground state.", "The gap in r²SCAN+rVV10 is typically 20 to 30% too narrow, by our tests."], "structure": {"cell": {"a": 9.342, "b": 7.019, "c": 12.456}, "sites": [["Rb", "4c", 0.1358, 0.25, 0.0897], ["Ba", "4c", 0.4792, 0.25, 0.8245], ["Ta", "4c", 0.2306, 0.25, 0.4211], ["S", "4c", 0.3065, 0.25, 0.5941], ["S", "4c", 0.4878, 0.25, 0.0863], ["S", "8d", 0.1826, 0.0099, 0.8375]], "relaxed_in": "r²SCAN+rVV10", "starting_structure": "a calculated one from the Materials Project"}, "values": {"filled_shells": {"Rb 4p": {"electrons_per_atom": 6.0, "centre_eV": -10.07, "lower_mark_eV": -10.2, "upper_mark_eV": -10.0}, "Ba 5p": {"electrons_per_atom": 6.0, "centre_eV": -12.11, "lower_mark_eV": -12.7, "upper_mark_eV": -11.1}, "Ta 5d": {"electrons_per_atom": 3.7, "centre_eV": null, "lower_mark_eV": null, "upper_mark_eV": -1.9}, "S 3p": {"electrons_per_atom": 4.8, "centre_eV": -1.84, "lower_mark_eV": -3.1, "upper_mark_eV": -0.6}}, "shares_within_0.3_eV_of_the_valence_band_top_percent": {"S 3p": 97, "Ta 5d": 1, "Ba 5d": 1, "the rest": 2}, "shares_within_0.3_eV_of_the_conduction_band_bottom_percent": {"Ta 5d": 55, "S 3p": 23, "Ba 5d": 10, "the rest": 12}, "shares_of_the_highest_filled_state_percent": {"S 3p": 98, "the rest": 1}, "shares_of_the_lowest_empty_state_percent": {"Ta 5d": 60, "S 3p": 19, "Ba 5d": 8, "the rest": 13}}, "ground_state": {"method": "r²SCAN+rVV10", "program": "our DFT code", "energy_above_hull_meV_per_atom": 0, "magnetic_order": "none"}, "notes_on_the_results": {"notes": ["Part of Ta 5d lies far down, among the s bands, which pull its lower mark down to −8.8 eV, and can pull its centre too, which comes out at −2.85 eV, so neither is given as a value.", "The highest energy at which Rb 4p holds most of the states is −9.99 eV, and the next band begins 6.25 eV above that. The highest energy at which Ba 5p holds most of the states is −12.09 eV, with no empty range between that and the next filled states."]}, "run_times": {"this_property": ["Our DFT code, r²SCAN+rVV10 single point with density of states, 2 runs (28 atoms, 36 k-points, 240-point k-mesh for the density of states): 70 to 72 s each on 16 vCPUs (AMD EPYC).", "Of these, the runs added for the analysis of the shells (methods run: r²SCAN+rVV10) used 19 vCPU-minutes.", "Of these, the runs added for the analysis of the band edges (methods run: r²SCAN+rVV10) used 19 vCPU-minutes.", "A calculation may also rest on runs that weren't added for it."]}}